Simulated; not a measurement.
{"formula": "TiMnCoRh", "space_group": "F-43m", "property": "Bader charges", "method": {"name": "r²SCAN, with Bader's analysis of the density", "program": "our DFT code", "known_error": "In our tests on over 100 crystals, our DFT code's and VASP's mean charges of an element differed by 0.01 e in the median, and by about 0.3 e at most, in perchlorates, where our DFT code's match a calculation with all the electrons."}, "notes": ["A Bader charge is not an oxidation state: in a salt it's usually smaller, and in an alloy it also counts how the atoms share the space.", "Our own script averages the atoms' charges, and gives any maximum of the density on a bond between two like atoms of a non-metal or metalloid to those atoms.", "Electrons between the atoms, as in an electride, count as an atom's unless the density has a maximum there.", "The remaining notes are on the crystal's structure and ground state.", "r²SCAN puts the magnetic metals Cr, Fe and Co too low in energy beside many of their compounds, so one that has been made can seem unstable, most of all where that element is among its competing phases.", "r²SCAN can give a metal moments that are too large, or that the real one lacks, and can choose the wrong order."], "values": {"mean_charges_e": {"Ti": 1.47, "Mn": 0.54, "Co": -0.58, "Rh": -1.43}, "mean_basin_volumes_Å3": {"Ti": 9.3, "Mn": 11.3, "Co": 14.2, "Rh": 19.4}}, "structure": {"cell": {"a": 6.01}, "sites": [["Ti", "4a", 0, 0, 0], ["Mn", "4b", 0.5, 0.5, 0.5], ["Co", "4c", 0.25, 0.25, 0.25], ["Rh", "4d", 0.75, 0.75, 0.75]], "relaxed_in": "r²SCAN", "starting_structure": "a calculated one from the Alexandria database"}, "ground_state": {"method": "r²SCAN", "program": "our DFT code", "energy_above_hull_meV_per_atom": 30, "magnetic_order": "ferromagnetic"}, "run_times": {"this_property": ["Our DFT code, r²SCAN single point with Bader charges (4 atoms, 16×16×16 k-mesh, spin-polarised): 66 s on 4 vCPUs (AMD EPYC)."]}}